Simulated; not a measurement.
{"property": "formation energy and charge levels of a defect in a 2D semiconductor or insulator", "host": "monolayer PtSe₂ (1T)", "formula": "PtSe2", "defect": "F on a site of Se", "symbol": "F_Se", "series": ["Atoms on a site of Se, in monolayer PtSe₂, with what is put in changing", "Monolayers with F on the site of an anion, with the host changing"], "method": "Plane-wave PAW DFT in our DFT code, on a free-standing monolayer that repeats only in its plane, with no symmetry and no vibrations. r²SCAN+rVV10 made 81 rough relaxations in a cell of 36 sites at one k-point, from different sites, remade bonds, random moves and net spins, and from the lowest neutral shapes among 120 relaxations in the learned potential PET-MAD and in another. r²SCAN+rVV10 relaxed the lowest few at each charge in the main cell of 75 sites at Γ, and HSE06, which has no dispersion here, relaxed the lowest few of those, and each charge's shape at the next. r²SCAN+rVV10 also tried HSE06's lowest. rev-vdW-DF2 relaxed only r²SCAN+rVV10's lowest, or failing that HSE06's. Each of these three functionals has its own lattice, which is held. Forces were brought under 0.025 eV/Å. The charges from −2 to +2 were tried. The screened hybrid is a single point on HSE06's structure. It is r²SCAN with a share of exact exchange that follows the sheet's calculated screening, from 6% at short range to 100% at long range. Spin–orbit coupling is only in the values that name it, which are single points with any moment along the normal. Each listed charge's lowest state in the main cell was tested by our DFT code's search for lower electronic states. A charged cell is corrected to a lone defect by our own form of the dielectric-slab correction (after Komsa and others, Phys. Rev. X 4, 031044), with r²SCAN+rVV10's static polarisabilities and the far atoms' potentials. The large cell has 192 sites. VASP 6.6.1 repeated r²SCAN+rVV10's structures as single points.", "lab_check_and_known_error": "This kind missed its lab check for levels, sites and ionisation energies, and passed it for the type of doping. The levels were measured by tunnelling in Mo and W dichalcogenides on substrates, while these sheets are free, and are themselves uncertain by 0.1 to 0.35 eV. With spin–orbit shifts added, HSE06's one-electron levels missed 21 measured depths by 0.30 eV on average (14% of the gap, against a mark of 10%), mostly by being shallower, and ordered 87% of clearly different pairs rightly. Its charge transition levels missed 12 by 0.29 eV (15%), the screened hybrid's by 0.27 (14%), and both ordered only 55% rightly. HSE06 had the measured type of doping in 24 of 26 cases, and the site, shape or spin in 10 of 14, some of them measured on thicker crystals, and two hosts' ionisation energies missed by 3% on average. Before doubtful measurements were set aside those were 25 of 29, 10 of 15 and, for three hosts, 6%. No formation energy was checked against a measurement. In r²SCAN+rVV10, and mostly in Mo and W dichalcogenides, a cell about twice as large moved formation energies and levels by 0.02 eV on average (under 1% of the mean energy or gap), though a shallow carrier's can move by 0.2. In that functional VASP repeated 49 formation energies to 0.02 eV on average (0.7% of their mean size), and 99 levels to under 0.01 eV (0.3% of the gap). In 59 cases from across this kind, a search with three times the starts found an HSE06 state that was over 0.1 eV lower (4% of a typical gap) at 10 of 195 charges, by up to 0.85 eV, though at none in a Mo or W dichalcogenide.", "definitions": "A defect counts as named while its guests stay near their sites and no other atom leaves its own by most of a bond. Other defects of the same atoms, such as swaps, weren't searched in full. Charge transition levels are thermodynamic, between the lowest shapes and spins found at each charge, and include the weakly screened energy of charging a sheet in vacuum. Of the band gaps, only the screened hybrid's and G₀W₀'s have that energy too, so a level just beyond another method's edge (a negative depth) can be inside a free sheet's gap. The screened hybrid's depths can be a few tenths of an eV too large, as its gap is mostly wider than G₀W₀'s and lacks spin–orbit coupling. A substrate or a dielectric would narrow the gap, and make donors and acceptors shallower. A carrier spreads over the cell if its mean weight on the outer half of the atoms is over 60% of that on all. A charge that is only such a carrier isn't counted, and a method that doesn't hold a charge has no value for its levels. A defect that is positive at mid-gap acts as a donor, and one that is negative as an acceptor, while a neutral one may still be a deep trap. There two charges are given where a level lies within 0.1 eV, and a neutral defect's spread carrier counts as given up. The screening length is 2π times the in-plane polarisability. One-electron levels are Kohn–Sham eigenvalues above that method's valence band, aligned by the far atoms with no charge correction. They're among the ten bands on either side of the last filled one, less those that spread over the cell. Without spin or spin–orbit coupling each holds two electrons. HSE06's solid reservoirs have r²SCAN+rVV10's cells, which are scaled to its own minimum unless they hold layers, chains or molecules. In a limit that is rich in one of the host's elements, the monolayer sets the other's, and no further compound is considered. A method in which the monolayer is unstable against its elements has no such limits. Heights count from the bent sheet, and nearest atoms are in Å from the defect's middle, with z along the normal. Moments are Hirshfeld's. A small v is a vacancy.", "notes": ["HSE06 suits metals poorly, so its formation energies that rest on metallic Pt are less sure, though the levels don't rest on that. In HSE06, r²SCAN+rVV10 and rev-vdW-DF2 that metal has a cohesion of about 4.9, 6.1 and 5.9 eV an atom.", "F_Se(-1) has opposed moments in HSE06, which favours them, so it may be a broken-symmetry stand-in for the true spin state. Its largest moment is 0.4 μB there, and 0.3 in r²SCAN+rVV10.", "At the charge +2, r²SCAN+rVV10 didn't hold a further hole at the defect.", "In r²SCAN+rVV10 the level to the charge -2 lies well inside the conduction band, and isn't listed."], "host_values": {"lattice_constants_Å": {"HSE06": [3.692], "r²SCAN+rVV10": [3.684], "rev-vdW-DF2": [3.719]}, "bonds_in_HSE06_Å": {"Pt–Se": [2.5]}, "band_gap_eV": {"HSE06": 1.98, "screened hybrid": 2.47, "r²SCAN+rVV10": 1.57, "rev-vdW-DF2": 1.3, "r²SCAN+rVV10 with spin–orbit coupling": 1.4, "G₀W₀ from r²SCAN, on HSE06's structure": 2.35}, "valence_band_from_the_vacuum_eV": {"HSE06": -6.13, "screened hybrid": -6.44, "r²SCAN+rVV10": -5.95, "rev-vdW-DF2": -5.86, "r²SCAN+rVV10 with spin–orbit coupling": -5.75}, "static_screening_length_in_r²SCAN+rVV10_Å": 45.9, "formation_energy_eV_per_formula_unit": {"HSE06": -1.55, "r²SCAN+rVV10": -1.06, "rev-vdW-DF2": -0.88}}, "formation_energy_when_neutral_eV": {"from F₂ gas and solid Se (P3_121)": {"r²SCAN+rVV10 in the large cell": -0.73}, "on the two limits": "They are lower bounds, since a guest's own compounds with the host's elements may form first, which can raise them by several eV.", "Pt-rich, with F from F₂ gas": {"HSE06": -1.28, "r²SCAN+rVV10": -1.34, "rev-vdW-DF2": -1.18}}, "charge_with_the_Fermi_level_at_mid_gap": {"HSE06": "0", "screened hybrid": "0", "r²SCAN+rVV10": "0", "rev-vdW-DF2": "0"}, "charges_stable_within_the_gap": {"HSE06": [1, 0, -1], "screened hybrid": [1, 0, -1]}, "charge_transition_levels": [{"transition": "(+1/0)", "from_the_vacuum_eV": {"HSE06": -5.4, "screened hybrid": -5.39, "r²SCAN+rVV10": -5.37, "rev-vdW-DF2": -5.39, "r²SCAN+rVV10 with spin–orbit coupling": -5.36, "r²SCAN+rVV10 in the large cell": -5.36, "r²SCAN+rVV10 in VASP": -5.37}, "above_the_valence_band_eV": {"HSE06": 0.74, "screened hybrid": 1.05, "r²SCAN+rVV10": 0.58, "rev-vdW-DF2": 0.47, "r²SCAN+rVV10 with spin–orbit coupling": 0.4, "r²SCAN+rVV10 in the large cell": 0.59}, "below_the_conduction_band_eV": {"HSE06": 1.24, "screened hybrid": 1.43, "r²SCAN+rVV10": 0.99, "rev-vdW-DF2": 0.83, "r²SCAN+rVV10 with spin–orbit coupling": 1.0, "r²SCAN+rVV10 in the large cell": 0.98}}, {"transition": "(0/-1)", "from_the_vacuum_eV": {"HSE06": -4.44, "screened hybrid": -4.42, "r²SCAN+rVV10": -4.39, "rev-vdW-DF2": -4.53, "r²SCAN+rVV10 with spin–orbit coupling": -4.38, "r²SCAN+rVV10 in the large cell": -4.4, "r²SCAN+rVV10 in VASP": -4.4}, "above_the_valence_band_eV": {"HSE06": 1.7, "screened hybrid": 2.02, "r²SCAN+rVV10": 1.56, "rev-vdW-DF2": 1.33, "r²SCAN+rVV10 with spin–orbit coupling": 1.37, "r²SCAN+rVV10 in the large cell": 1.55}, "below_the_conduction_band_eV": {"HSE06": 0.28, "screened hybrid": 0.45, "r²SCAN+rVV10": 0.02, "rev-vdW-DF2": -0.03, "r²SCAN+rVV10 with spin–orbit coupling": 0.02, "r²SCAN+rVV10 in the large cell": 0.02}}], "agreement_of_the_methods": "HSE06, r²SCAN+rVV10 and rev-vdW-DF2 agree on the sign of the formation energy from the elements, and span 0.31 eV, or 38% of the largest. HSE06, screened hybrid, r²SCAN+rVV10 and rev-vdW-DF2 agree on its charge at mid-gap. From the vacuum, the 4 functionals' (+1/0) levels span 0.03 eV, or 2% of HSE06's gap. From the vacuum, the 4 functionals' (0/-1) levels span 0.14 eV, or 7% of HSE06's gap.", "states": [{"charge": 1, "method": "HSE06", "net_spin_μB": 0, "structure": "One F lies 0.39 Å inwards from a site of Se, with 3 Pt at 2.30 (×2) and 2.32 Å.", "Bader_charges_e": ["F -0.68"], "one_electron_levels_in_the_gap_eV": {"HSE06": ["1.44: empty, 53% on Se, 40% on Pt, 7% on F"], "r²SCAN+rVV10 with spin–orbit coupling": ["0.81 (×2): empty"]}, "charge_correction_eV": 0.71, "nearest_atoms": ["F 0.00 0.00 0.86", "Pt 0.00 -2.09 -0.09", "Pt 1.82 1.06 -0.09", "Pt -1.83 1.06 -0.08", "Se 1.86 -1.07 -1.40", "Se -1.87 -1.07 -1.40", "Se -0.01 2.17 -1.39", "Se -1.82 -3.13 1.26", "Se -1.82 3.16 1.27", "Se 1.81 -3.13 1.26", "Se 1.81 3.15 1.26", "Se -3.64 0.01 1.26", "Se 3.63 0.01 1.26"]}, {"charge": 0, "method": "HSE06", "net_spin_μB": 1, "structure": "One F lies 0.23 Å inwards and 0.45 Å sideways from a site of Se, with 2 Pt at 2.19 Å. From it, that site's other neighbours are 1 Pt at 2.87 Å.", "largest_moments_μB": ["Pt 0.39", "Se 0.36"], "Bader_charges_e": ["F -0.68"], "one_electron_levels_in_the_gap_eV": {"HSE06": ["0.58: up, filled, 63% on Se, 34% on Pt", "1.89: up, empty, 55% on Se, 41% on Pt", "1.71: down, empty, 53% on Se, 41% on Pt, 6% on F"], "r²SCAN+rVV10 with spin–orbit coupling": ["0.57: filled", "1.06: empty", "1.27: empty"]}, "nearest_atoms": ["F 0.00 0.00 1.05", "Pt -0.32 -1.88 -0.01", "Pt 1.47 1.22 -0.01", "Pt -2.27 1.31 -0.10", "Se 1.53 -0.88 -1.36", "Se 1.49 -2.95 1.31", "Se 3.31 0.19 1.31", "Se -2.19 -0.83 -1.31", "Se -0.37 2.32 -1.31", "Se -2.19 -2.89 1.31", "Se 1.41 3.35 1.31", "Se -2.27 3.39 1.23", "Se -4.07 0.27 1.23"]}, {"charge": -1, "method": "HSE06", "net_spin_μB": 0, "structure": "One F lies 0.57 Å sideways from a site of Se, with 1 Pt at 2.02 Å. From it, that site's other neighbours are 2 Pt at 2.83 Å.", "largest_moments_μB": ["Pt 0.40", "Pt -0.40", "Se -0.34", "Se 0.34"], "Bader_charges_e": ["F -0.69"], "one_electron_levels_in_the_gap_eV": {"HSE06": ["0.68: up, filled, 61% on Se, 35% on Pt", "0.68: down, filled, 61% on Se, 35% on Pt"], "r²SCAN+rVV10 with spin–orbit coupling": ["0.71: filled", "0.79: filled"]}, "charge_correction_eV": 0.77, "nearest_atoms": ["F 0.00 0.00 1.32", "Pt 0.00 -1.60 0.08", "Pt -1.86 1.64 -0.04", "Pt 1.86 1.64 -0.04", "Se 1.81 -0.52 -1.24", "Se -1.81 -0.52 -1.24", "Se 1.87 -2.64 1.36", "Se -1.87 -2.64 1.36", "Se 0.00 2.66 -1.29", "Se -1.85 3.75 1.25", "Se 1.85 3.75 1.25", "Se 3.68 0.60 1.29", "Se -3.68 0.60 1.29"], "next_states_found": [{"higher_by_eV": {"HSE06": 0.05}, "net_spin_μB": 2, "structure": "One F lies 0.56 Å sideways from a site of Se, with 1 Pt at 2.03 Å. From it, that site's other neighbours are 2 Pt at 2.81 Å."}, {"higher_by_eV": {"HSE06": 0.13}, "net_spin_μB": 0, "structure": "One F lies 0.18 Å inwards and 0.57 Å sideways from a site of Se, with 2 Pt at 2.17 Å. From it, that site's other neighbours are 1 Pt at 2.97 Å. Of the host's atoms, these have drawn apart: Pt–Se from 2.50 to 2.99 Å."}]}], "lowest_neutral_shapes_of_the_search": [{"method": "r²SCAN+rVV10, roughly, in the small cell", "above_the_lowest_eV": 0.0, "net_spin_μB": 1, "structure": "One F lies 0.30 Å inwards and 0.35 Å sideways from a site of Se, with 2 Pt at 2.21 Å. From it, that site's other neighbours are 1 Pt at 2.73 Å."}, {"method": "r²SCAN+rVV10, roughly, in the small cell", "above_the_lowest_eV": 0.07, "net_spin_μB": 1, "structure": "One F lies 0.36 Å inwards and 0.15 Å sideways from a site of Se, with 2 Pt at 2.22 and 2.34 Å. From it, that site's other neighbours are 1 Pt at 2.47 Å."}], "run_times": ["r²SCAN+rVV10 single point in our DFT code (36 atoms): 16 s on 4 vCPUs (AMD EPYC).", "r²SCAN+rVV10 rough relaxations of the search, up to eight in turn, in our DFT code, 19 runs (36 atoms): 49 to 1,692 s each on 4 vCPUs (AMD EPYC, Intel Xeon).", "relaxations with a learned potential, and not DFT (36 atoms): 2 s on one shared H100.", "relaxations with the learned potential PET-MAD, and not DFT (36 atoms): 56 s on 16 vCPUs (Intel Xeon).", "r²SCAN+rVV10 single point in our DFT code, 5 runs (75 atoms): 33 to 115 s each on 16 vCPUs (AMD EPYC).", "r²SCAN+rVV10 relaxation in our DFT code, 8 runs (75 atoms): 75 to 199 s each on 16 vCPUs (AMD EPYC).", "HSE06 single point in our DFT code (75 atoms): 195 s on 16 vCPUs (AMD EPYC).", "HSE06 relaxation in our DFT code, 9 runs (75 atoms): 12 to 26 s each on one H200.", "HSE06 search for a lower electronic state in our DFT code, 3 runs (75 atoms): 29 to 44 s each on one H200.", "r²SCAN+rVV10 search for a lower electronic state in our DFT code, 4 runs (75 atoms): 191 to 415 s each on 16 vCPUs (AMD EPYC).", "screened hybrid single point in our DFT code (75 atoms): 23 s on one H200.", "screened hybrid single point with a search for a lower electronic state in our DFT code, 3 runs (75 atoms): 35 to 86 s each on one H200.", "rev-vdW-DF2 single point in our DFT code (75 atoms): 33 s on 16 vCPUs (AMD EPYC).", "rev-vdW-DF2 relaxation with a search for a lower electronic state in our DFT code, 3 runs (75 atoms): 91 to 349 s each on 16 vCPUs (AMD EPYC).", "r²SCAN+rVV10 spin–orbit single point in our DFT code (75 atoms): 12 s on one H100.", "r²SCAN+rVV10 spin–orbit single point with a search for a lower electronic state in our DFT code, 3 runs (75 atoms): 18 to 33 s each on one H200.", "r²SCAN+rVV10 single point in our DFT code (192 atoms): 16 s on one H200.", "r²SCAN+rVV10 relaxation in our DFT code, 3 runs (192 atoms): 18 to 31 s each on one H200."]}